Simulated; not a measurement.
{"material": "amorphous Si₅₇Al₁₆Mg₁₆Sr₁₁ oxide", "family": "silicate glasses and oxynitrides", "design": {"base": "Si", "second": "Al", "second_percent": 16, "third": "Mg", "third_percent": 16, "fourth": "Sr", "fourth_percent": 11, "nitrogen": 0}, "nominal_atomic_percent": {"Al": 6.04, "Mg": 6.04, "O": 62.26, "Si": 21.51, "Sr": 4.15}, "method": "One cell of this glass, which learned potentials quenched from the melt and DFT then relaxed. One cell's values scatter about the glass's. Springs kept the hot anions from pairing. So fast a quench leaves more disorder than a real glass has, and the composition may really crystallise or unmix. VASP then calculated the cells in r²SCAN+rVV10 at one k-point, without spin. A learned potential proposes how the ions follow a strain or a field, and directions in which it slides are pinned. That can leave one cell's modulus a fifth too high. The moduli are Voigt's averages, an upper bound. Neighbours are counted within 1.32 times the cation's usual distance to its three nearest anions, and their means are over the cations. The mean bond length averages each kind of bond's median. The formation energy is from the elements' crystals and molecules, with no correction. The electrons' responses are plain r²SCAN's. The spectrum is of independent electrons on a finer mesh, with the empty bands raised by HSE06's shift. Tauc's line is fitted where α is 30,000 to 200,000 per cm, and no gap is given where it ends well below the cells' lowest transitions. The index is at 633 nm, from ε∞ in a finite field, with that spectrum's dispersion.", "check_against_measurements": {"summary": "Against measurements on dense films and bulk glasses of oxides and oxynitrides, this method's mean error, and its root-mean-square error in a change, were: density 1% low and 5% (45 cases); Young's modulus 18% low and 21% (29 cases); index 1% high and 3% (34 cases); dielectric constant κ 3% low and 37% (76 cases); Tauc gap 13% low and 23% (31 cases, and 1 with no value). Over amorphous materials of all sorts, they were 1% high and 2% for 50 bond lengths, and 1% high and 13% for 53 coordination numbers. No formation energy or thermal conductivity was compared.", "properties": {"density": {"bar": "met", "least_change_taken_as_resolved": "12%"}, "Young's modulus": {"bar": "missed, with an error in a change of 21% (23% among films), against a bar of 11% and 64% for predicting no change", "least_change_taken_as_resolved": "26%"}, "refractive index": {"bar": "missed, with an error in a change of 4.1% among films, against a bar of 3.5% and 19% for predicting no change", "least_change_taken_as_resolved": "7%"}, "dielectric constant κ": {"bar": "missed, with an error in a change of 37% (45% among films), against a bar of 15% and 90% for predicting no change", "least_change_taken_as_resolved": "57%"}, "Tauc gap": {"bar": "missed, with an error in a change of 23%, against a bar of 9% and 39% for predicting no change", "least_change_taken_as_resolved": "26%"}, "mean bond length": {"bar": "missed, with an error in a change of 2.7% among films, against a bar of 2% and 22% for predicting no change", "least_change_taken_as_resolved": "4%"}, "mean coordination number": {"bar": "missed, with an error in a change of 13% (15% among films), against a bar of 10% and 69% for predicting no change", "least_change_taken_as_resolved": "17%"}}}, "atoms_in_the_cell": {"Al": 6, "Mg": 6, "O": 61, "Si": 21, "Sr": 4}, "density_g_per_cm3": 2.915, "youngs_modulus_gpa": 89.006, "mean_coordination": 4.514, "mean_bond_length_angstrom": 1.894, "formation_energy_ev_per_atom": -3.072, "bulk_modulus_gpa": 61.691, "shear_modulus_gpa": 35.333, "failures": [], "structure_from_the_learned_potential": {"cubic_cell_side_angstrom": 10.857, "positions_angstrom": {"Al": [[5.162, 2.832, 0.666], [2.149, 6.328, 1.017], [7.393, 6.15, 6.495], [0.064, 3.62, 9.355], [9.39, 8.048, 7.681], [6.322, 8.924, 6.983]], "Mg": [[4.003, 10.799, 0.186], [4.454, 8.212, 9.562], [10.243, 6.31, 2.894], [10.312, 5.629, 6.582], [7.457, 1.586, 5.017], [9.306, 2.869, 6.955]], "O": [[7.312, 6.731, 4.853], [6.956, 1.055, 3.29], [2.02, 7.965, 1.883], [5.423, 2.113, 8.318], [0.964, 10.347, 8.881], [9.89, 7.674, 5.98], [7.195, 9.982, 1.371], [2.205, 0.402, 0.84], [4.623, 3.513, 2.225], [3.963, 6.239, 8.927], [10.578, 1.358, 7.452], [3.451, 9.814, 9.262], [9.512, 9.743, 7.706], [6.33, 9.152, 5.272], [4.684, 5.354, 4.096], [0.074, 3.972, 7.6], [2.935, 1.175, 8.017], [10.623, 5.152, 10.085], [5.602, 1.353, 5.749], [2.283, 9.89, 6.689], [8.145, 5.434, 0.23], [10.724, 1.433, 1.03], [0.086, 10.067, 5.146], [6.288, 8.142, 2.827], [1.268, 2.544, 10.095], [6.898, 3.297, 0.74], [2.391, 9.473, 4.054], [10.1, 5.258, 4.587], [9.661, 0.217, 9.86], [1.16, 7.321, 10.533], [2.033, 2.839, 1.858], [6.167, 10.461, 7.771], [3.297, 3.691, 8.483], [9.378, 2.801, 9.853], [6.997, 7.698, 0.21], [2.339, 4.238, 4.282], [3.813, 6.059, 1.713], [0.112, 3.144, 3.467], [4.852, 8.982, 0.533], [1.056, 5.359, 2.198], [4.994, 4.259, 10.33], [5.472, 1.061, 1.228], [2.412, 5.057, 10.647], [5.898, 5.497, 7.215], [8.509, 4.968, 7.091], [9.384, 7.522, 9.89], [8.231, 1.289, 0.928], [8.871, 2.885, 4.972], [2.182, 1.019, 4.917], [2.463, 6.885, 4.326], [3.42, 5.729, 6.362], [9.343, 7.377, 1.607], [4.89, 7.943, 7.483], [8.768, 4.295, 2.565], [6.419, 5.43, 2.195], [7.684, 1.787, 7.144], [0.213, 7.986, 3.685], [7.624, 7.725, 7.448], [3.977, 1.904, 10.413], [10.816, 6.943, 8.062], [8.635, 8.949, 4.069]], "Si": [[1.861, 8.08, 3.451], [9.471, 1.51, 10.831], [8.474, 7.04, 0.334], [3.245, 5.566, 4.744], [3.89, 2.202, 8.849], [10.068, 8.729, 4.792], [6.204, 1.132, 7.235], [4.852, 5.119, 2.47], [2.439, 10.451, 8.205], [10.342, 0.071, 8.355], [7.554, 4.541, 1.48], [1.441, 1.822, 0.684], [7.13, 8.215, 4.234], [6.256, 8.682, 1.292], [9.585, 3.863, 3.948], [10.849, 6.648, 9.655], [4.557, 6.347, 7.377], [1.708, 10.4, 5.229], [3.62, 4.798, 9.7], [6.998, 0.679, 1.752], [1.406, 3.919, 2.888]], "Sr": [[4.356, 1.375, 3.681], [1.71, 2.735, 6.47], [0.436, 9.5, 0.541], [7.203, 4.021, 9.072]]}}, "structure_relaxed_by_dft": {"cubic_cell_side_angstrom": 10.82, "positions_angstrom": {"Al": [[5.144, 2.817, 0.677], [2.158, 6.319, 1.021], [7.374, 6.112, 6.476], [0.069, 3.604, 9.316], [9.359, 7.998, 7.691], [6.306, 8.885, 6.962]], "Mg": [[3.984, 10.748, 0.19], [4.407, 8.18, 9.52], [10.205, 6.294, 2.845], [10.307, 5.62, 6.536], [7.382, 1.641, 5.02], [9.283, 2.869, 6.916]], "O": [[7.268, 6.673, 4.832], [6.89, 1.042, 3.316], [2.028, 7.946, 1.881], [5.396, 2.082, 8.345], [0.935, 10.32, 8.894], [9.82, 7.636, 5.966], [7.168, 9.934, 1.396], [2.189, 0.374, 0.847], [4.633, 3.499, 2.245], [3.952, 6.225, 8.909], [10.533, 1.362, 7.442], [3.436, 9.792, 9.229], [9.469, 9.699, 7.682], [6.307, 9.105, 5.248], [4.7, 5.361, 4.1], [0.091, 3.965, 7.566], [2.9, 1.18, 7.996], [10.611, 5.145, 10.039], [5.529, 1.372, 5.763], [2.228, 9.858, 6.678], [8.129, 5.42, 0.184], [10.697, 1.446, 1.038], [0.045, 10.039, 5.108], [6.24, 8.072, 2.801], [1.273, 2.53, 10.05], [6.889, 3.271, 0.72], [2.377, 9.457, 4.058], [10.083, 5.256, 4.55], [9.58, 0.224, 9.841], [1.193, 7.32, 10.489], [2.059, 2.821, 1.848], [6.163, 10.417, 7.756], [3.297, 3.692, 8.456], [9.343, 2.81, 9.841], [6.999, 7.691, 0.171], [2.363, 4.217, 4.255], [3.816, 6.042, 1.718], [0.131, 3.123, 3.462], [4.83, 8.938, 0.52], [1.063, 5.343, 2.19], [4.985, 4.252, 10.319], [5.453, 1.049, 1.221], [2.397, 5.043, 10.623], [5.875, 5.458, 7.189], [8.506, 4.95, 7.076], [9.368, 7.488, 9.755], [8.22, 1.28, 0.99], [8.821, 2.898, 4.937], [2.127, 1.044, 4.91], [2.458, 6.866, 4.327], [3.389, 5.689, 6.356], [9.383, 7.379, 1.506], [4.865, 7.914, 7.441], [8.787, 4.303, 2.511], [6.429, 5.413, 2.175], [7.638, 1.812, 7.122], [0.209, 7.949, 3.671], [7.586, 7.677, 7.431], [3.924, 1.912, 10.416], [0.041, 6.927, 7.994], [8.595, 8.871, 4.004]], "Si": [[1.857, 8.06, 3.449], [9.43, 1.517, 0.001], [8.472, 7.023, 0.258], [3.248, 5.55, 4.733], [3.852, 2.194, 8.846], [10.012, 8.683, 4.772], [6.168, 1.128, 7.235], [4.862, 5.107, 2.474], [2.398, 10.423, 8.191], [10.28, 0.072, 8.344], [7.554, 4.525, 1.439], [1.453, 1.808, 0.678], [7.09, 8.154, 4.207], [6.233, 8.633, 1.273], [9.565, 3.856, 3.915], [0.057, 6.628, 9.584], [4.535, 6.316, 7.355], [1.661, 10.381, 5.22], [3.612, 4.789, 9.684], [6.966, 0.667, 1.777], [1.421, 3.901, 2.873]], "Sr": [[4.297, 1.327, 3.672], [1.751, 2.782, 6.442], [0.392, 9.463, 0.605], [7.166, 3.976, 9.019]]}}, "run_times": ["melt and quench on the learned potential PET-MAD-S 1.6 (with VASP's single points, to correct its pressure), 6 runs (98 to 101 atoms): 2,470 to 3,075 s each on 4 vCPUs (Intel Xeon).", "r²SCAN+rVV10 relaxation in VASP, 6 runs (98 to 101 atoms): 201 to 512 s each on 16 vCPUs (AMD EPYC, Intel Xeon).", "r²SCAN response to a field in VASP, 4 runs (98 to 101 atoms): 703 to 1,437 s each on 16 vCPUs (AMD EPYC, Intel Xeon).", "r²SCAN+rVV10 force constants in VASP, 4 runs (98 to 101 atoms): 583 to 713 s each on 16 vCPUs (AMD EPYC).", "r²SCAN+rVV10 elastic constants in VASP, 5 runs (98 to 101 atoms): 542 to 965 s each on 16 vCPUs (AMD EPYC, Intel Xeon).", "HSE06 levels in VASP, 4 runs (98 to 101 atoms): 107 to 172 s each on 16 vCPUs (AMD EPYC, Intel Xeon).", "r²SCAN optical spectrum in VASP, 4 runs (98 to 101 atoms): 374 to 590 s each on 16 vCPUs (AMD EPYC, Intel Xeon).", "r²SCAN response to a field in VASP (again, by damped steps, as the Born charges had missed their sum rule) (98 atoms): 843 s on 16 vCPUs (Intel Xeon).", "r²SCAN+rVV10 elastic constants in VASP, with no result: 882 s on 16 vCPUs (AMD EPYC)."]}